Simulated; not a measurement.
{"series": "Al0.67Sc0.33N with 4 Y on cation sites, in a cell of 48 formula units, as a film", "what_changes": "the strain", "about": "These values are gathered from the members' own records, and the series may have further members that aren't given here. A pair of members is compared in the methods that have both. The methods disagree on it if two put it in opposite orders, each by more than any stated margin, and it's otherwise too close to tell if one is within that margin. Signs are counted likewise. A percentage is null where the mean size is within the margin. Agreement between methods doesn't show that they're right.", "quantities": [{"quantity": "the wurtzite phase's gap, in eV", "methods_and_checks": ["DFT, from structures that the learned potential PET-MAD proposed. Each semilocal functional has its own relaxations, and any other method is a single point on those of r²SCAN+rVV10. A film is a bulk cell, strained from its own composition's stress-free wurtzite phase. The gap counts a defect's level. The nearest checks against measurements follow. The HSE06 gap, against AlScN, AlBN, AlYN and ZnMgO films: 12% off on 13 values (mark 10%); the changes are 39% off; 7 of 8 go the right way. This missed our marks."], "members": [{"member": "-3%", "r²SCAN+rVV10": 3.54, "r²SCAN": 3.56, "PBEsol": 3.1, "LDA": 3.08, "HSE06": 4.41}, {"member": "-2%", "r²SCAN+rVV10": 3.52, "r²SCAN": 3.55, "PBEsol": 3.09, "LDA": 3.08, "HSE06": 4.39}, {"member": "-1%", "r²SCAN+rVV10": 3.51, "r²SCAN": 3.53, "PBEsol": 3.08, "LDA": 3.07, "HSE06": 4.37}, {"member": "0%", "r²SCAN+rVV10": 3.49, "r²SCAN": 3.52, "PBEsol": 3.06, "LDA": 3.04, "HSE06": 4.33}, {"member": "1%", "r²SCAN+rVV10": 3.38, "r²SCAN": 3.44, "PBEsol": 2.86, "LDA": 2.78, "HSE06": 4.19}, {"member": "2%", "r²SCAN+rVV10": 3.1, "r²SCAN": 3.18, "PBEsol": 2.51, "LDA": 2.4, "HSE06": 3.92}, {"member": "3%", "r²SCAN+rVV10": 2.76, "r²SCAN": 2.86, "PBEsol": 2.13, "LDA": 2.0, "HSE06": 3.58}], "agreement": {"margin": 0.03, "all methods": {"on_each_member's_sign": {"agree": 7, "disagree": 0}, "on_each_pair's_order": {"agree": 16, "disagree": 0, "too_close_to_tell": 5}}, "r²SCAN against r²SCAN+rVV10": {"on_each_member's_sign": {"agree": 7, "disagree": 0}, "on_each_pair's_order": {"agree": 16, "disagree": 0, "too_close_to_tell": 5}, "mean_difference": 0.0486, "mean_absolute_difference_as_percent_of_the_mean_size": 1.5, "mean_absolute_difference_in_changes_between_members_as_percent_of_their_mean_size": 11.8}, "PBEsol against r²SCAN+rVV10": {"on_each_member's_sign": {"agree": 7, "disagree": 0}, "on_each_pair's_order": {"agree": 16, "disagree": 0, "too_close_to_tell": 5}, "mean_difference": -0.496, "mean_absolute_difference_as_percent_of_the_mean_size": 14.9, "mean_absolute_difference_in_changes_between_members_as_percent_of_their_mean_size": 30.5}, "LDA against r²SCAN+rVV10": {"on_each_member's_sign": {"agree": 7, "disagree": 0}, "on_each_pair's_order": {"agree": 16, "disagree": 0, "too_close_to_tell": 5}, "mean_difference": -0.55, "mean_absolute_difference_as_percent_of_the_mean_size": 16.5, "mean_absolute_difference_in_changes_between_members_as_percent_of_their_mean_size": 49.2}, "HSE06 against r²SCAN+rVV10": {"on_each_member's_sign": {"agree": 7, "disagree": 0}, "on_each_pair's_order": {"agree": 16, "disagree": 0, "too_close_to_tell": 5}, "mean_difference": 0.841, "mean_absolute_difference_as_percent_of_the_mean_size": 25.3, "mean_absolute_difference_in_changes_between_members_as_percent_of_their_mean_size": 9.7}}}, {"quantity": "the barrier to uniform reversal by the layered hexagonal structure, in meV per formula unit", "methods_and_checks": ["DFT, from structures that the learned potential PET-MAD proposed. Each semilocal functional has its own relaxations, and any other method is a single point on those of r²SCAN+rVV10. A film is a bulk cell, strained from its own composition's stress-free wurtzite phase. A barrier is its top over the starting state, so it leaves out the larger climb from any lower structure on the way. Barriers have no measured values. The nearest checks against measurements follow, for r²SCAN+rVV10. The steepest slope of a uniform reversal's energy against its polarisation, in stress-free cells, against alloy films' coercive fields: 4.0 times as large on 9 values (mark 50%). This missed our marks. In clamped AlScN it's 6 times. Films switch by nuclei and moving walls. That slope's relative changes, against those of coercive fields: the changes are 39% off; 12 of 14 go the right way. This met our marks."], "members": [{"member": "-3%", "r²SCAN+rVV10": 399.3, "r²SCAN": 426.5, "PBEsol": 326.6, "LDA": 313.6, "HSE06": 407.6}, {"member": "-2%", "r²SCAN+rVV10": 349.7, "r²SCAN": 367.2, "PBEsol": 288.0, "LDA": 276.0, "HSE06": 354.6}, {"member": "-1%", "r²SCAN+rVV10": 288.7, "r²SCAN": 299.2, "PBEsol": 241.5, "LDA": 237.1, "HSE06": 284.6}, {"member": "0%", "r²SCAN+rVV10": 223.3, "r²SCAN": 234.4, "PBEsol": 179.3, "LDA": 173.5, "HSE06": 220.3}, {"member": "1%", "r²SCAN+rVV10": 166.5, "r²SCAN": 177.6, "PBEsol": 126.3, "LDA": 119.7, "HSE06": 164.2}, {"member": "2%", "r²SCAN+rVV10": 117.7, "r²SCAN": 128.3, "PBEsol": 81.8, "LDA": 75.2, "HSE06": 115.9}, {"member": "3%", "r²SCAN+rVV10": 76.4, "r²SCAN": 86.1, "PBEsol": 45.9, "LDA": 40.1, "HSE06": 75.1}], "agreement": {"margin": 2.0, "all methods": {"on_each_member's_sign": {"agree": 7, "disagree": 0}, "on_each_pair's_order": {"agree": 21, "disagree": 0}}, "r²SCAN against r²SCAN+rVV10": {"on_each_member's_sign": {"agree": 7, "disagree": 0}, "on_each_pair's_order": {"agree": 21, "disagree": 0}, "mean_difference": 14.0, "mean_absolute_difference_as_percent_of_the_mean_size": 6.0, "mean_absolute_difference_in_changes_between_members_as_percent_of_their_mean_size": 4.3}, "PBEsol against r²SCAN+rVV10": {"on_each_member's_sign": {"agree": 7, "disagree": 0}, "on_each_pair's_order": {"agree": 21, "disagree": 0}, "mean_difference": -47.5, "mean_absolute_difference_as_percent_of_the_mean_size": 20.5, "mean_absolute_difference_in_changes_between_members_as_percent_of_their_mean_size": 11.9}, "LDA against r²SCAN+rVV10": {"on_each_member's_sign": {"agree": 7, "disagree": 0}, "on_each_pair's_order": {"agree": 21, "disagree": 0}, "mean_difference": -55.2, "mean_absolute_difference_as_percent_of_the_mean_size": 23.8, "mean_absolute_difference_in_changes_between_members_as_percent_of_their_mean_size": 13.9}, "HSE06 against r²SCAN+rVV10": {"on_each_member's_sign": {"agree": 7, "disagree": 0}, "on_each_pair's_order": {"agree": 21, "disagree": 0}, "mean_difference": 0.1, "mean_absolute_difference_as_percent_of_the_mean_size": 1.6, "mean_absolute_difference_in_changes_between_members_as_percent_of_their_mean_size": 3.5}}}, {"quantity": "the barrier on the lowest free path found, in meV per formula unit", "methods_and_checks": ["DFT, from structures that the learned potential PET-MAD proposed. Each semilocal functional has its own relaxations, and any other method is a single point on those of r²SCAN+rVV10. A film is a bulk cell, strained from its own composition's stress-free wurtzite phase. A barrier is its top over the starting state, so it leaves out the larger climb from any lower structure on the way. On a free path the rows of atoms needn't reverse in step, so its barrier depends on the cell's size. The main method is r²SCAN+rVV10. The other methods have only the saddle that is highest in the main one. Barriers have no measured values. The nearest checks against measurements follow, for r²SCAN+rVV10. The steepest slope of a uniform reversal's energy against its polarisation, in stress-free cells, against alloy films' coercive fields: 4.0 times as large on 9 values (mark 50%). This missed our marks. In clamped AlScN it's 6 times. Films switch by nuclei and moving walls. That slope's relative changes, against those of coercive fields: the changes are 39% off; 12 of 14 go the right way. This met our marks."], "members": [{"member": "-3%", "r²SCAN+rVV10": 69.1, "r²SCAN": 65.0, "PBEsol": 66.7, "LDA": 70.3, "HSE06": 63.7}, {"member": "-2%", "r²SCAN+rVV10": 73.7, "r²SCAN": 69.5, "PBEsol": 70.2, "LDA": 74.6, "HSE06": 67.4}, {"member": "-1%", "r²SCAN+rVV10": 70.1, "r²SCAN": 66.7, "PBEsol": 66.9, "LDA": 70.0, "HSE06": 65.8}, {"member": "0%", "r²SCAN+rVV10": 67.6, "r²SCAN": 65.4, "PBEsol": 61.6, "LDA": 63.6, "HSE06": 63.0}, {"member": "1%", "r²SCAN+rVV10": 53.7, "r²SCAN": 53.5, "PBEsol": 47.9, "LDA": 47.3, "HSE06": 51.7}, {"member": "2%", "r²SCAN+rVV10": 42.7, "r²SCAN": 43.1, "PBEsol": 36.4, "LDA": 35.7, "HSE06": 41.1}, {"member": "3%", "r²SCAN+rVV10": 32.3, "r²SCAN": 33.5, "PBEsol": 24.6, "LDA": 23.0, "HSE06": 30.9}], "agreement": {"margin": 2.0, "all methods": {"on_each_member's_sign": {"agree": 7, "disagree": 0}, "on_each_pair's_order": {"agree": 17, "disagree": 0, "too_close_to_tell": 4}}, "r²SCAN against r²SCAN+rVV10": {"on_each_member's_sign": {"agree": 7, "disagree": 0}, "on_each_pair's_order": {"agree": 18, "disagree": 0, "too_close_to_tell": 3}, "mean_difference": -1.79, "mean_absolute_difference_as_percent_of_the_mean_size": 3.8, "mean_absolute_difference_in_changes_between_members_as_percent_of_their_mean_size": 14.6}, "PBEsol against r²SCAN+rVV10": {"on_each_member's_sign": {"agree": 7, "disagree": 0}, "on_each_pair's_order": {"agree": 19, "disagree": 0, "too_close_to_tell": 2}, "mean_difference": -4.99, "mean_absolute_difference_as_percent_of_the_mean_size": 8.5, "mean_absolute_difference_in_changes_between_members_as_percent_of_their_mean_size": 12.7}, "LDA against r²SCAN+rVV10": {"on_each_member's_sign": {"agree": 7, "disagree": 0}, "on_each_pair's_order": {"agree": 19, "disagree": 0, "too_close_to_tell": 2}, "mean_difference": -3.53, "mean_absolute_difference_as_percent_of_the_mean_size": 7.1, "mean_absolute_difference_in_changes_between_members_as_percent_of_their_mean_size": 27.6}, "HSE06 against r²SCAN+rVV10": {"on_each_member's_sign": {"agree": 7, "disagree": 0}, "on_each_pair's_order": {"agree": 18, "disagree": 0, "too_close_to_tell": 3}, "mean_difference": -3.66, "mean_absolute_difference_as_percent_of_the_mean_size": 6.3, "mean_absolute_difference_in_changes_between_members_as_percent_of_their_mean_size": 12.8}}}, {"quantity": "the polarisation that reverses by the layered hexagonal structure, in μC/cm²", "methods_and_checks": ["DFT, from structures that the learned potential PET-MAD proposed. Each semilocal functional has its own relaxations, and any other method is a single point on those of r²SCAN+rVV10. A film is a bulk cell, strained from its own composition's stress-free wurtzite phase. The nearest checks against measurements follow, for r²SCAN+rVV10. The polarisation, against the remanent one of AlScN, AlBN, AlYN, AlGdN, GaScN and ZnMgO films: 7% off on 15 values (mark 10%); the changes are 37% off; 6 of 6 go the right way. This met our marks."], "members": [{"member": "-3%", "r²SCAN+rVV10": 120.8, "r²SCAN": 121.1, "PBEsol": 119.5, "LDA": 120.5}, {"member": "-2%", "r²SCAN+rVV10": 114.8, "r²SCAN": 115.2, "PBEsol": 113.2, "LDA": 113.8}, {"member": "-1%", "r²SCAN+rVV10": 108.4, "r²SCAN": 109.1, "PBEsol": 106.4, "LDA": 106.6}, {"member": "0%", "r²SCAN+rVV10": 101.5, "r²SCAN": 102.5, "PBEsol": 98.9, "LDA": 98.7}, {"member": "1%", "r²SCAN+rVV10": 94.1, "r²SCAN": 95.4, "PBEsol": 90.7, "LDA": 89.9}, {"member": "2%", "r²SCAN+rVV10": 86.0, "r²SCAN": 87.8, "PBEsol": 81.3, "LDA": 79.9}, {"member": "3%", "r²SCAN+rVV10": 76.8, "r²SCAN": 79.1, "PBEsol": 70.1, "LDA": 67.8}], "agreement": {"margin": 0.3, "all methods": {"on_each_member's_sign": {"agree": 7, "disagree": 0}, "on_each_pair's_order": {"agree": 21, "disagree": 0}}, "r²SCAN against r²SCAN+rVV10": {"on_each_member's_sign": {"agree": 7, "disagree": 0}, "on_each_pair's_order": {"agree": 21, "disagree": 0}, "mean_difference": 1.11, "mean_absolute_difference_as_percent_of_the_mean_size": 1.1, "mean_absolute_difference_in_changes_between_members_as_percent_of_their_mean_size": 4.6}, "PBEsol against r²SCAN+rVV10": {"on_each_member's_sign": {"agree": 7, "disagree": 0}, "on_each_pair's_order": {"agree": 21, "disagree": 0}, "mean_difference": -3.19, "mean_absolute_difference_as_percent_of_the_mean_size": 3.2, "mean_absolute_difference_in_changes_between_members_as_percent_of_their_mean_size": 11.7}, "LDA against r²SCAN+rVV10": {"on_each_member's_sign": {"agree": 7, "disagree": 0}, "on_each_pair's_order": {"agree": 21, "disagree": 0}, "mean_difference": -3.6, "mean_absolute_difference_as_percent_of_the_mean_size": 3.6, "mean_absolute_difference_in_changes_between_members_as_percent_of_their_mean_size": 19.0}}}]}